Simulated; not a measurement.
{"formula": "RbSb2", "space_group": "C2/m", "property": "electric field gradients and quadrupole couplings", "method": {"name": "r²SCAN+rVV10", "program": "dft", "known_error": "In our tests on 74 crystals, 83 quadrupole couplings of various elements lay typically 10% from the measured ones, and within 25% four times in five, though small ones can be far off."}, "notes": ["The gradients are for atoms at rest. Vzz is the tensor's principal value of largest size. A coupling is the size of eQVzz/h, for the isotope's tabulated quadrupole moment Q (Stone, IAEA, INDC(NDS)-0833, 2021). A site's number counts its element's sites in the structure's order.", "Spin–orbit coupling is left out, which can move the gradients at and beside Sb. In our tests it moved some heavy elements' by next to nothing, and Bi's in Bi₂Se₃ by over half.", "The remaining notes are on the crystal's structure and ground state.", "Without spin–orbit coupling, a narrow gap in r²SCAN+rVV10 of a compound of Sb, Te, Hg or Tl can be too wide as well as too narrow."], "values": {"sites": {"Rb": {"Vzz_1e21_V_per_m2": -3.46, "asymmetry": 0.44, "isotope": "87Rb", "quadrupole_coupling_size_MHz": 11.2, "highest_NQR_line_MHz": 5.77}, "Sb1": {"Vzz_1e21_V_per_m2": -16.6, "asymmetry": 0.07, "Vzz_axis": "at 59° to its shortest bond (to Sb)", "isotope": "121Sb", "quadrupole_coupling_size_MHz": 218, "highest_NQR_line_MHz": 65.4}, "Sb2": {"Vzz_1e21_V_per_m2": -47.4, "asymmetry": 0.3, "Vzz_axis": "at 90° to its shortest bond (to Sb)", "isotope": "121Sb", "quadrupole_coupling_size_MHz": 623, "highest_NQR_line_MHz": 184}}}, "structure": {"cell": {"a": 13.911, "b": 4.166, "c": 8.592, "beta": 105.25}, "sites": [["Rb", "4i", 0.1637, 0, 0.1993], ["Sb", "4i", 0.0968, 0, 0.6093], ["Sb", "4i", 0.4331, 0, 0.1847]], "relaxed_in": "r²SCAN+rVV10", "starting_structure": "a calculated one from the Materials Project"}, "ground_state": {"method": "r²SCAN+rVV10", "program": "dft", "energy_above_hull_meV_per_atom": 0, "magnetic_order": "none"}, "notes_on_the_results": {"notes": ["By Löwdin's projections, Sb1's p orbital along the axis of Vzz holds 1.29 electrons, and the two across it 1.01 each on average; Sb2's p orbital along the axis of Vzz holds 1.71 electrons, and the two across it 1.02 each on average. These counts move charge from anions to cations, so they compare only between sites with like neighbours, and to about 0.03 electron. In our tests such counts followed large changes of a gradient, but not always those of about 10%."]}, "run_times": {"this_property": ["r²SCAN+rVV10 single point with electric field gradients (6 atoms, 200 k-points): 13 s on 4 vCPUs (AMD EPYC).", "r²SCAN+rVV10 single point (6 atoms, 200 k-points): 25 s on 4 vCPUs (Intel Xeon).", "Together these used 2.5 vCPU-minutes."]}}